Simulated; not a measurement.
{"formula": "ZnGa4Al4", "space_group": "I4/mmm", "property": "optical response and colour of a metal", "method": {"name": "r²SCAN", "program": "dft", "known_error": "In our tests on 21 metals, its reflectance near 633 nm missed the measured one by 4 percentage points in the median, but by 19 to 28 in copper, TiN and AuAl₂, and in an earlier test by 38 in VN."}, "notes": ["The spectrum is that of independent particles, without local fields or spin–orbit coupling. The free electrons' damping isn't calculated, but taken as 0.1 eV. The transitions between bands are smeared by 0.1 eV, and their lifetimes, which would smooth peaks and dips, are left out.", "A reflectance is a flat surface's at normal incidence, and the colour is that of its mirror reflection in daylight. They and ε are means over polarisations. The film is free-standing and has that mean ε, and the sunlight is AM1.5G. The sphere is far smaller than the wavelength, and a value for a range is a mean over photon energy.", "The lowest plasmon is taken as the first energy at which ε₁ rises through zero with an ε₂ under 2, or under 5 if that zero is sharp. The strongest peak of energy loss can lie far higher. Over 8 eV ε₁ often grazes zero, so the plasmon can be many eV wide, and another zero could have counted. Its energy hasn't been tested against measurement."], "structure": {"cell": {"a": 8.637, "c": 3.942}, "sites": [["Zn", "2a", 0, 0, 0], ["Ga", "8h", 0.3348, 0.3348, 0], ["Al", "8i", 0.334, 0, 0]], "relaxed_in": "r²SCAN", "starting_structure": "a calculated one from the Alexandria database"}, "values": {"unscreened_plasma_energy_of_free_electrons_eV": 10.68, "least_unscreened_plasma_energy_over_polarisations_eV": 10.53, "polarisation_of_plasmon_and_onset": "none, as they are those of the mean ε", "lowest_plasmon_eV": 14.67, "interband_onset_eV": null, "reflectance_percent": {"450 nm": 92, "550 nm": 92, "633 nm": 91, "650 nm": 91}, "permittivity_at_633_nm": {"ε1": -60, "ε2": 24}, "interband_ε2": {"0.5 eV": 300, "0.75 eV": 91, "1 eV": 48, "1.25 eV": 42, "1.5 eV": 36, "2 eV": 21, "3 eV": 5.4, "5 eV": 0.99}, "plasmonic_quality_−ε1/ε2_at_633_nm": 2.5, "colour_CIELAB": {"L*": 97, "a*": 0, "b*": 0, "C*": 0}, "sunlight_absorbed_by_an_opaque_piece_percent": 8, "daylight_through_a_10_nm_film_percent": 7, "width_of_hyperbolic_range_eV": 0.0, "absorption_of_a_small_sphere_in_water_um2_per_um3": {"400 to 700 nm": 2.0, "700 to 1350 nm": 0.71}, "mean_interband_ε2_from_800_to_2500_nm": 79}, "ground_state": {"method": "r²SCAN", "program": "dft", "energy_above_hull_meV_per_atom": 96, "magnetic_order": "none"}, "notes_on_the_results": {"notes": ["The free electrons' plasma energy is 10.68 eV (10.8 across c and 10.5 along c). With the transitions between bands, the lowest plasmon lies at 14.67 eV, where the mean ε₁ rises through zero and ε₂, with the free electrons' part, is 0.11.", "The mean ε₂ of the transitions between bands is already over 1 at 0.3 eV, the lowest energy that is looked at, so no onset is given. A clear window, in which it stays under 1 just above the plasmon, is looked for only where the plasmon lies under 5 eV.", "At 633 nm, depending on the polarisation, it reflects 93% across c and 88% along c, a contrast of 6 points by the unrounded values.", "The absorption of a small sphere of it in water has no strong, clear peak between 0.5 and 5 eV, but rises to 17 μm² per μm³ by 5 eV. The sphere's plasmon needs ε₁ near −3.5 and a small ε₂."]}, "run_times": {"this_property": ["r²SCAN single point with independent-particle optics (9 atoms, 375 k-points, 86 bands, k·p interpolation between the k-points): 2.2 min on 4 vCPUs (AMD EPYC)."]}}